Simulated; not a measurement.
{"formula": "Yb4YO(BO3)3", "space_group": "Cm", "property": "Bader charges", "method": {"name": "r²SCAN, with Bader's analysis of the density", "program": "our DFT code", "known_error": "In our tests on over 100 crystals, our DFT code's and VASP's mean charges of an element differed by 0.01 e in the median, and by about 0.3 e at most, in perchlorates, where our DFT code's match a calculation with all the electrons."}, "notes": ["Sites are numbered by element in the order of the structure's list, and are given only where an element's atoms differ by 0.05 e or more.", "A Bader charge is not an oxidation state: in a salt it's usually smaller, and in an alloy it also counts how the atoms share the space.", "Our own script averages the atoms' charges, and gives any maximum of the density on a bond between two like atoms of a non-metal or metalloid to those atoms.", "The values leave out spin–orbit coupling.", "The remaining notes are on the crystal's structure and ground state.", "r²SCAN binds trivalent Yb too weakly, by about 0.6 eV for each Yb atom beyond its usual error, and divalent YbCl₂ by 0.4, in our tests against measurement.", "r²SCAN puts ytterbium's filled 4f states too high, so the real gap may be much wider than r²SCAN's."], "structure": {"cell": {"a": 8.052, "b": 16.019, "c": 3.565, "beta": 101.3}, "sites": [["Yb", "4b", 0, 0.11, 0], ["Yb", "4b", 0.1165, 0.3174, 0.3187], ["Y", "2a", 0.3628, 0, 0.6772], ["B", "2a", 0.7316, 0, 0.3706], ["B", "4b", 0.3045, 0.1944, 0.7547], ["O", "2a", 0.1901, 0, 0.098], ["O", "2a", 0.5567, 0, 0.2756], ["O", "4b", 0.1445, 0.175, 0.5567], ["O", "4b", 0.3178, 0.4251, 0.4195], ["O", "4b", 0.3295, 0.2676, 0.9594], ["O", "4b", 0.4398, 0.1411, 0.7424]], "relaxed_in": "r²SCAN", "starting_structure": "a guess, made by putting other elements into another crystal's structure, and relaxing or resizing it with learned potentials"}, "values": {"mean_charges_e": {"Yb": 1.66, "Y": 2.24, "B": 2.38, "O": -1.6}, "charges_of_unlike_sites_e": {"O1": -1.49, "O2": -1.62, "O3": -1.62, "O4": -1.62, "O5": -1.62, "O6": -1.6}, "mean_basin_volumes_Å3": {"Yb": 14.6, "Y": 13.0, "B": 1.7, "O": 14.9}}, "ground_state": {"method": "r²SCAN", "program": "our DFT code", "energy_above_hull_meV_per_atom": 51, "magnetic_order": "none"}, "notes_on_the_results": {"notes": ["The remaining notes are on the crystal's structure and ground state.", "Spin–orbit coupling takes the ground state's density of states at the Fermi level from 0.00 to 1.47 per eV per atom."]}, "run_times": {"this_property": ["Our DFT code, r²SCAN single point with Bader charges (18 atoms, 432 k-points): 28 s on 16 vCPUs (AMD EPYC)."]}}